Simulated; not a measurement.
{"film": "amorphous Sn–Zn oxide (Sn:Zn = 1:1)", "defect": "an oxygen vacancy", "series": "Oxygen vacancies in amorphous Sn–Zn oxide (Sn:Zn = 1:1), from site to site", "method": "Plane-wave PAW DFT in our DFT code, at the one k-point (¼, ¼, ¼) and at the film's own fixed lattice. r²SCAN found the structures, with the middle of a smooth cutoff at 330 eV in the searches and then at 540 eV. HSE06, DD-PBE0 and HISS are single points at those structures, at 510 eV. DD-PBE0 has 1/ε∞ = 0.263 of exact exchange, by the film's calculated ε∞, and HISS is a double range-separated hybrid. An even number of electrons was relaxed without spin, and then tested for a lower magnetic state in r²SCAN, but in the hybrids only at saddles with a narrow gap. \"HSE06, relaxed\" is no single point, but has each structure converged again in HSE06. At each charge DFT relaxed starting structures about the site, and for a full shell that stayed there a learned potential proposed more. The lowest form at the site was taken, which needn't be the lowest in the cell. Where hops were searched, it then settled, step by step, into any lower minimum that it reaches with its electrons kept, either over less than 0.2 eV or, if that minimum is no hop away, by a way no higher than its lowest hop. Values are for the settled form unless they say otherwise. A vacancy lies at that O site of the perfect film which is left over when all O are matched to those by the least movement, so it can move while trapped electrons stay on some of the same metals. An ionised one often settles at another site, and its main level then includes that move. Annealing, which wasn't done, would let an ionised one find lower sites and the glass close up further about it, and so raise its levels. Where no other start held two electrons, some moved metals or an O by 1 to 3 Å to make room for them, and how fast such a form arises is unknown. A formation energy has the Fermi level at the conduction edge, counts O from ½O₂ and H from ½H₂ at rest, and has Kumagai and Oba's correction for a charge's images. A level (q/q′) is the Fermi level at which those charges tie. Levels are counted from the same method's conduction edge in the perfect cell, with its atoms at rest, so a negative one is in the gap and a positive one in the band. That edge is at Γ, from a 2×2×2 mesh. Electrons that spread over more than a quarter of the atoms are the band's, and give no value. Atoms' shares and charges, lengths and harmonic wavenumbers are r²SCAN's. A free energy adds the ideal gas and three modes for each atom that comes or goes, and no other change in the film's vibrations or edges. To see whether the glass itself had relaxed, each full shell's form was undone, with any missing O put back in the best of up to 25 holes. A form one hop away wasn't, and may include such a gain. It's the end of one of the lowest few hops, and others may end lower. A metal counts as bonded to O and to H within 2.6 and 2.35 Å for Sn and 2.5 and 2.25 Å for Zn. A bond to O is broken or made if it passes that by 0.15 Å on both sides. Coordinates are in Å from the O, the vacant site, the H or the middle of two H.", "film's_making": "The film is modelled by 6 cubic and periodic cells of 155 atoms, with no surface and no hydrogen of their own. They're fully oxidised (Sn at +4, Zn at +2), so no cation dopes them, and they have no carriers. A learned potential cooled each from a melt, at 30 K/ps from 1,900 to 700 K, at no pressure. Its cations began mixed at random, and cells so small can't show whether they would separate. r²SCAN relaxed the cells to zero pressure, though a cube keeps a shear stress, mostly of 1 to 2 GPa, and aged them: it put a vacancy (neutral, and +2) or a proton at each O, or a hydride beside each metal atom, relaxed, undid that and relaxed again, and kept forms that were over 0.04 eV lower with no O–O or metal–metal bond. A wider search can still find lower ones. A sputtered or ALD film isn't made so, and its structure may differ.", "known_errors": "A random sample of defects was repeated, across some tens of amorphous oxides of In or Sn with various other cations. At the same structures, 34 r²SCAN levels differed in VASP by 0.03 eV, and 70 formation energies by 0.05 (root mean squares; 2 and 4% of the gap). From each method's conduction edge, 136 levels lay on average 0.53 eV higher in r²SCAN than in the RPA with G₀W₀'s edge, and 0.38 higher in HSE06 (20 and 14% of G₀W₀'s gap). DD-PBE0's and HISS's differed from the RPA's by 2 and 4% of it (root mean squares), though their gaps are 19 and 23% wider. None of those was a one-electron level, or that of a hydroxyl's own search. The following tests are of the same methods in amorphous In–Ga–Zn oxides, and not in this film. At 34 sites r²SCAN's search was repeated with twice the effort and another seed. Of their 60 forms, 49 kept their energy within 0.05 eV. Seven came out lower, by up to 0.4 eV (about 30% of r²SCAN's gap), and four higher, by up to 0.75. Forms in five compositions were relaxed again in cells eight times as large, in r²SCAN at the lower cutoff and with no new search. Some bare vacancies then gave their electrons to the band, and fell by 0.4 to 1.5 eV (30% of r²SCAN's gap or more), so the small cell can hold forms that a film wouldn't. They were all three neutral ones whose filled level lay within 0.3 eV of the conduction edge, three of 13 from there to 0.7, and seven of nine at +1 within 0.6, but none of 13 deeper forms. With electrons kept at the defect, 39 levels moved by 0.05 eV (root mean square; 4% of that gap), and 81 formation energies by 0.06, but 20 others, in which more than five atoms move over 0.5 Å, by 0.18 (15%). Where the ionised vacancy barely stays at its site, how far it settles depends on the search. ", "lab_check": "Nothing that this method gives for defects in this film has been checked against measurements. Against six measured amorphous oxides with Sn or Mg, HSE06's gaps were on average 31% too narrow, and HISS's and DD-PBE0's 12 and 15% off (root mean squares). What follows is of the same method in oxides of In, Ga and Zn alone. We found no measured thermodynamic level or formation energy of this defect in an amorphous film, so those and their trends with composition are unchecked. In crystalline ZnO, each method makes the vacancy deep, with no stable +1 charge, as is observed. Its filled level's depth there was 32% (1.0 eV) less than its absorption peak's energy in HSE06, which misses our bar of 0.8 eV, and 9 to 11% less in DD-PBE0 and HISS. With no bar set, 53 neutral vacancies' filled levels in amorphous InGaZnO₄ were compared with the mean optical depths of states in two sorts of transistor, which were put down to vacancies only by comparison with DFT. On average HSE06's were 17 and 31% too shallow, DD-PBE0's 36 and 13% too deep, and HISS's within 15%. HSE06's gap of amorphous InGaZnO₄ is 21% under measured ones, and DD-PBE0's and HISS's are 8 to 9% over.", "cell": {"atoms": "Sn31 Zn31 O93", "side_Å": 12.52, "film's_density_g/cm³": 6.2}, "site": "cell 5, site 131 (SnZn2), an O that was chosen at random, apart from its cell's others", "that_O_in_the_perfect_film": {"its_metals_(and_how_many_O_each_has)": "Zn at 1.89 Å (4 O), Zn at 1.97 Å (4 O), Sn at 2.02 Å (6 O)", "Bader_charge_e": -1.26, "electron's_potential_energy_over_the_mean_at_O_eV": 0.69, "atoms_within_3.5_Å_xyz": "O 0.00 0.00 0.00; Zn -1.05 0.88 1.31; Zn 1.64 1.08 0.19; Sn 0.94 -1.78 0.02; O 2.44 -0.66 0.75; O 0.47 2.23 1.43; O 0.66 -1.88 -1.97; O -2.41 -1.18 -1.13; O -0.66 -2.72 0.89; Zn -3.20 0.61 -0.45; O -2.52 2.00 0.67; O -1.47 0.28 3.13"}, "cell's_gap_eV": {"r²SCAN": 1.27, "HSE06": 2.38, "DD-PBE0": 3.2, "HISS": 3.33, "HSE06, relaxed": 2.44}, "calculated_static_permittivity_in_the_correction": 13.5, "charges": [{"charge": "+2", "starting_structures": "27", "film's_change": {"furthest_move": "Zn by 0.77 Å", "move_over_0.5_Å": "3 Zn and 2 O", "bonds_broken": "1 Sn–O and 2 Zn–O", "bonds_made": "1 Sn–O and 2 Zn–O"}, "atoms_within_3.5_Å_xyz": "Sn 1.13 -1.97 0.14; O 2.22 -0.48 0.71; Zn -1.32 1.21 1.70; O 0.44 2.13 1.41; O 0.71 -1.76 -1.81; O -0.62 -2.32 1.07; Zn 2.15 1.45 0.53; O -2.30 -1.19 -1.13; Zn -3.18 0.55 -0.47; O -2.52 2.04 0.57; O -1.28 0.00 3.07; Zn 0.42 -0.66 -3.38", "formation_energy_eV": {"r²SCAN": 2.21, "HSE06": 2.37, "DD-PBE0": 3.1, "HISS": 3.38, "HSE06, relaxed": 2.47}, "of_which_the_images'_correction_in_r²SCAN_eV": 0.35}, {"charge": "+1", "starting_structures": "3, of which 3 gave electrons to the conduction band", "no_form": "r²SCAN found none here, and the hybrids weren't tried."}, {"charge": "0", "starting_structures": "25, of which 4 gave electrons to the conduction band", "trapped_electrons": {"of_the_highest_filled_level": "Sn with 3 O has 17% (and gains 0.91 e), Zn with 3 O has 11% (and gains 0.26 e)", "closest_of_those_metals": "Sn–Zn at 2.63 Å, against 3.56 in the perfect film"}, "film's_change": {"furthest_move": "Sn by 1.03 Å", "move_over_0.5_Å": "1 Sn and 1 Zn", "bonds_broken": "2 Sn–O", "bonds_made": "1 Sn–O and 1 Zn–O"}, "atoms_within_3.5_Å_xyz": "Sn 0.31 -0.96 -0.02; Zn -1.01 0.92 1.28; O 2.18 -0.57 0.76; O 0.66 -1.68 -1.85; O 0.55 2.17 1.42; Zn 2.25 1.41 0.59; O -0.56 -2.58 0.97; O -2.29 -1.25 -1.13; Zn -3.17 0.52 -0.41; O -2.49 1.99 0.64; O -1.47 0.31 3.10", "trapped_electrons'_Kohn–Sham_level_eV": {"r²SCAN": -1.14, "HSE06": -1.89, "DD-PBE0": -2.67, "HISS": -2.56, "HSE06, relaxed": -1.92}, "formation_energy_eV": {"r²SCAN": 2.77, "HSE06": 2.58, "DD-PBE0": 2.6, "HISS": 2.91, "HSE06, relaxed": 2.58}}], "level_(+2/0)_from_the_conduction_edge_eV": {"r²SCAN": 0.28, "HSE06": 0.1, "DD-PBE0": -0.25, "HISS": -0.23, "HSE06, relaxed": 0.05}, "stable_charge_at_the_conduction_edge,_before_any_hop": {"r²SCAN": "+2", "HSE06": "+2", "DD-PBE0": "0", "HISS": "0", "HSE06, relaxed": "+2"}, "those_methods_agree_on_it": false, "note_on_the_runs": "A run of rough relaxations has up to four, with the time of all and the steps of the longest.", "run_times": ["rough r²SCAN relaxations of a search, in our DFT code, 26 runs (154 to 155 atoms): 78 to 1,394 s each on 4 vCPUs (AMD EPYC, Intel Xeon).", "relaxations with a learned potential, and not DFT, 2 runs (154 atoms): 6 s each on one shared H100.", "r²SCAN relaxation and single point, in our DFT code, 3 runs (154 to 155 atoms): 187 to 459 s each on 8 vCPUs (Intel Xeon).", "single points in HSE06, DD-PBE0, HISS, with the search for lower states, in our DFT code, 2 runs (154 atoms): 1,214 to 1,589 s each on 16 vCPUs (Intel Xeon).", "HSE06 relaxation and single point, in our DFT code, 2 runs (154 atoms): 713 to 783 s each on 16 vCPUs (Intel Xeon).", "the molecule O₂ in each method, in our DFT code (2 atoms): 215 s on 8 vCPUs (AMD EPYC).", "r²SCAN force constants by finite differences, in our DFT code (155 atoms): 415 s on 8 vCPUs (Intel Xeon).", "single points in HSE06, DD-PBE0, HISS, with the search for lower states, in our DFT code (155 atoms): 45 s on one H100.", "HSE06 relaxation and single point, in our DFT code (155 atoms): 22 s on one H100.", "single points in r²SCAN, HSE06, DD-PBE0, HISS, with the search for lower states, in our DFT code (155 atoms): 114 s on one H100.", "single points in HSE06, with the search for lower states, in our DFT code (155 atoms): 35 s on one H100."]}